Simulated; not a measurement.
{"formula": "PbGe3Br8", "space_group": "R-3m", "property": "effective masses", "method": {"name": "r²SCAN+rVV10 without spin–orbit coupling or phonons, as the bare bands' conductivity masses, averaged over each edge's carriers at 300 K", "program": "The DFT code and BoltzTraP2 26.3.1", "known_error": "In our tests against HSE06 with spin–orbit coupling, r²SCAN's mean masses were 8% off for the electrons of 12 semiconductors and 13% off for the holes of nine, which were mostly too light."}, "notes": ["A carrier's mass is the harmonic mean over directions.", "The distance to the next band is the least at one k-point, among the states within 0.1 eV of the edge.", "Spin–orbit coupling on its heavy atoms can change the masses markedly.", "Coordinates of k are in the reciprocal axes of the conventional cell.", "The remaining notes are on the crystal's structure and ground state.", "Without spin–orbit coupling, the gap in r²SCAN+rVV10 of a halide of Tl or Pb is typically about 10% too narrow."], "structure": {"cell": {"a": 8.192, "c": 19.1}, "sites": [["Pb", "3a", 0, 0, 0], ["Ge", "9e", 0.5, 0, 0], ["Br", "6c", 0, 0, 0.2503], ["Br", "18h", 0.1564, 0.8436, 0.5808]], "relaxed_in": "r²SCAN+rVV10", "starting_structure": "a calculated one from the Alexandria database"}, "values": {"electron_mass_mₑ": 0.43, "electron_masses_by_direction_mₑ": {"in the ab plane": 0.31, "along c": 1.9}, "electron_density_of_states_mass_mₑ": 0.54, "effective_density_of_conduction_states_at_300_K_per_cm3": 9.9e+18, "conduction_bottom_at": "zone-boundary point k = (0, 0, 1.5)", "distance_to_the_next_conduction_band_eV": 0.87, "hole_mass_mₑ": 1.8, "hole_masses_by_direction_mₑ": {"in the ab plane": 2.1, "along c": 1.5}, "hole_density_of_states_mass_mₑ": 5.1, "effective_density_of_valence_states_at_300_K_per_cm3": 2.9e+20, "valence_top_at": "zone-boundary point k = (0, 0.5, 1)", "distance_to_the_next_valence_band_eV": 0.02}, "ground_state": {"method": "r²SCAN+rVV10", "program": "dft", "energy_above_hull_meV_per_atom": 33, "magnetic_order": "none"}, "notes_on_the_results": {"notes": ["The remaining notes are on the crystal's structure and ground state.", "The crystal's relaxation began in space group C2/m with 12 atoms in the primitive cell, and ended within 0.03 Å of the higher symmetry of space group R-3m."]}, "run_times": {"this_property": ["r²SCAN+rVV10 single point with band energies, 6 runs (12 atoms, 3×3×3 k-mesh): from 5 s (bands at 45 k-points) to 17 s (bands at 263 k-points) on 16 vCPUs, summing to 59 s.", "BoltzTraP2, band interpolation and Boltzmann transport (12 atoms, 5 bands, 770 irreducible k-points): 21 s on 4 vCPUs (AMD EPYC).", "Together these used 17 vCPU-minutes."]}}